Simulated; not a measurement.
{"formula": "Al2Ti5N3", "space_group": "R-3m", "property": "relaxed structure and formation energy", "method": {"name": "r²SCAN", "program": "dft", "known_error": "On compounds other than oxides and halides in our tests, it missed measured formation enthalpies by 0.06 eV per atom and volumes by 1.6% on average. Its competing phases and elements may have used any of our builds. Put on one zero, their energies agreed within 0.13 meV per atom in nine of ten, but about one magnetic run in fifty ended in another state."}, "notes": ["A learned potential took the relaxation's first steps, and DFT finished it. No distortion of lower symmetry was looked for, except any that an order of spins or orbitals brings, so the crystal may be unstable against one.", "The hull is built from a list of measured and predicted phases of these elements, in the same method. Most of those were relaxed by a learned potential and then loosely by DFT, which in a few left the potential's cell as it was.", "In our tests the cohesive energies of 22 transition metals missed by 0.4 eV per atom on average, and a compound carries its elements' errors in proportion.", "The states at the Fermi level are averaged over about 0.1 eV.", "A label such as Ti1 counts that element's sites, in the structure's order.", "The formation energy is relative to fcc Al, ω-Ti (lower in r²SCAN than its usual form) and N₂ molecules.", "Our list of phases has no other structure of this formula, so none was compared."], "structure": {"cell": {"a": 2.98, "c": 48.135}, "sites": [["Al", "6c", 0, 0, 0.0959], ["Ti", "3a", 0, 0, 0], ["Ti", "6c", 0, 0, 0.1909], ["Ti", "6c", 0, 0, 0.2837], ["N", "3b", 0, 0, 0.5], ["N", "6c", 0, 0, 0.3592]], "relaxed_in": "r²SCAN", "before_relaxation": {"source": "a calculated one, made by putting other elements into a structure from the Materials Project or the Crystallography Open Database and relaxing it with the learned potential PET-OMat", "space_group": "R-3m", "cell": {"a": 3.012, "c": 47.867}, "sites": [["Al", "6c", 0, 0, 0.0959], ["Ti", "3a", 0, 0, 0], ["Ti", "6c", 0, 0, 0.1908], ["Ti", "6c", 0, 0, 0.2838], ["N", "3b", 0, 0, 0.5], ["N", "6c", 0, 0, 0.3594]]}}, "values": {"formation_energy_eV_per_atom": -1.419, "energy_above_hull_meV_per_atom": 9, "cohesive_energy_eV_per_atom": 5.92, "band_gap_eV": 0.0, "states_at_fermi_level_per_eV_per_atom": 0.53, "unenhanced_sommerfeld_coefficient_mJ_per_K2_per_mol_of_atoms": 1.24, "density_g_per_cm3": 4.51, "volume_Å3_per_atom": 12.34, "magnetic_order": "none", "dimensions_of_bonding": 3, "is_polar": false, "nearest_neighbours_Å": {"Ti–N": 2.07, "Al–Ti": 2.81}, "neighbours": {"Al": "6 Ti (3 at 2.81 and 3 at 2.83 Å) and 6 Al at 2.98 Å [anticuboctahedron]", "Ti1": "6 N at 2.12 Å and 12 Ti (6 at 2.94 and 6 at 2.98 Å) [TiN₆ octahedron]", "Ti2": "3 N at 2.08 Å, 3 Al at 2.83 Å and 9 Ti (3 at 2.90 and 6 at 2.98 Å)", "Ti3": "3 N at 2.07 Å, 3 Al at 2.81 Å and 9 Ti (3 at 2.94 and 6 at 2.98 Å)", "N1": "6 Ti at 2.08 Å [NTi₆ octahedron]", "N2": "6 Ti (3 at 2.07 and 3 at 2.12 Å) [NTi₆ octahedron]"}, "lowest_mixture_of_other_formulas": [{"formula": "Ti2AlN", "space_group": "P6_3/mmc", "share_of_atoms": 0.6, "formation_energy_eV_per_atom": -1.288, "structure_is_from": "the Materials Project"}, {"formula": "AlTi4N3", "space_group": "P6_3/mmc", "share_of_atoms": 0.4, "formation_energy_eV_per_atom": -1.639, "structure_is_from": "the Materials Project"}], "energy_above_that_mixture_meV_per_atom": 9}, "notes_on_the_results": {"notes": ["Through its 6 N, Ti1 shares edges with 12 Ti, and corners with 6 Ti (Ti–N–Ti 178°). Through their 3 N, Ti2 and Ti3 each share edges with 3 Ti, and corners with 9 Ti (Ti–N–Ti 92 to 180°). That count leaves out Al.", "No lower state came from starting with parallel or opposed spins."]}, "run_times": {"relaxation_and_ground_state": ["r²SCAN single point, 12 runs: from 5 s (10 atoms, 400 k-points, light settings) to 77 s (20 atoms, 196 k-points, spin-polarised, light settings) on 4 vCPUs, summing to 3.5 min.", "r²SCAN single point (20 atoms, 200 k-points, spin-polarised, light settings): 25 s on 16 vCPUs (Intel Xeon).", "r²SCAN relaxation (10 atoms, 361 k-points, 6 steps): 17 s on 4 vCPUs (Intel Xeon 6975P-C).", "r²SCAN single point with band energies (10 atoms, 338 k-points, bands at 196 k-points): 15 s on 4 vCPUs (Intel Xeon 6975P-C).", "Together these used 23 vCPU-minutes."]}}